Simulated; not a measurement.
{"formula": "Ti3Ni3Pd", "space_group": "P6_3/m", "property": "plasma frequency and Fermi velocity", "method": {"name": "r²SCAN", "program": "The DFT code and BoltzTraP2 26.3.1", "known_error": "In our tests on 28 metals, its plasma frequencies missed the measured ones by 13% in the median and were mostly too high, most of all in the magnets Fe and FeSn, at 1.7 and 2.6 times the measured."}, "notes": ["BoltzTraP2 interpolated the bands from 2508 irreducible k-points. The sums over the Fermi surface are at 300 K, without spin–orbit coupling. The plasma frequency is Drude's, unscreened. All electrons are taken to have one mean free path λ, which isn't calculated. Correlations that make electrons heavier are left out."], "structure": {"cell": {"a": 7.084, "c": 4.349}, "sites": [["Ti", "6h", 0.429, 0.0873, 0.25], ["Ni", "6h", 0.0395, 0.8179, 0.25], ["Pd", "2c", "1/3", "2/3", 0.25]], "relaxed_in": "r²SCAN", "starting_structure": "a calculated one from the Alexandria database"}, "values": {"plasma_frequency_eV": 2.06, "rms_fermi_velocity_1e5_m_per_s": 1.53, "resistivity_times_mean_free_path_1e-16_ohm_m2": 20.7, "lowest_plasma_frequency_eV": 2.01, "highest_plasma_frequency_eV": 2.17, "resistivity_times_mean_free_path_along_best_axis_1e-16_ohm_m2": 20.1, "resistivity_times_mean_free_path_along_worst_axis_1e-16_ohm_m2": 21.0}, "ground_state": {"method": "r²SCAN", "program": "dft", "energy_above_hull_meV_per_atom": 86, "magnetic_order": "none"}, "notes_on_the_results": {"notes": ["The plasma frequency is 2.01 eV in the ab plane and 2.17 along c, with a root mean square of 2.06. On their own k-mesh, these sums have 0.94 states per eV and atom at the Fermi level.", "The resistivity times λ is 21.0 × 10⁻¹⁶ Ω m² in the ab plane and 20.1 along c, with a harmonic mean of 20.7."]}, "run_times": {"this_property": ["r²SCAN single point with band energies, 13 runs (14 atoms, 324 k-points): from 7 s (bands at 144 k-points) to 45 s (bands at 627 k-points) on 16 vCPUs, summing to 5.7 min.", "BoltzTraP2, band interpolation and Boltzmann transport, 5 runs (14 atoms, 10 bands): from 4 s (54 irreducible k-points) to 40 s (2,508 irreducible k-points) on 4 vCPUs (Intel Xeon), summing to 60 s.", "Together these used 94 vCPU-minutes."]}}